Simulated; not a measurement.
{"property": "XPS core-level shifts at a defect", "host": "zinc-blende GaP", "formula": "GaP", "space_group": "F-43m", "defect": "As on a site of Ga", "symbol": "As_Ga(+2)", "charge": 2, "series": ["Core-level shifts of As in zinc-blende GaP", "Core-level shifts of the host's atoms around a guest on a site of Ga in zinc-blende GaP"], "method": "Every value is calculated by DFT, and not measured, in the plane-wave PAW program VASP 6.6.1. The cell has 216 sites, on a lattice from r²SCAN in our DFT code, with one mean-value k-point, a cutoff of 410 eV, a finer grid for the density than usual and the PAW files As_GW, Ga_GW and P_GW. The Ga that gets a hole has Ga_d_GW instead, whose d shell is in the valence, both with the hole and without, but not in the relaxation or the table of atoms. The start is the lowest state of this charge in an earlier search of many sites, shapes and spins, in r²SCAN and HSE06. Its relaxation is in the meta-GGA r²SCAN, as a closed shell. That state's bonds, charges and core levels are used to choose at most three atoms, within 5.5 Å of the defect. On that structure, r²SCAN, the screened hybrid HSE06 and the GGA PBEsol give each one's binding energy as the difference of two total energies (ΔSCF), without and with a whole core hole. Its electron leaves the cell, the valence electrons relax, and the atoms and the other core electrons are held. The hole has no spin, and there is no spin–orbit coupling. Such an energy holds a constant of the PAW file, so only its shift is given, from a reference in the same supercell. Our own code aligns each cell with the perfect one by its far atoms' core levels, and takes out the potential of a charged defect's images, as Kumagai and Oba's point charges (Phys. Rev. B 89, 195205) in the crystal's calculated static permittivity. Bader charges are from critic2, with the smooth valence density summed in the whole density's basins, so they can differ from all-electron ones. The warm-ups start from neutral atoms' density, which in a charged cell draws a harmless warning from VASP's mixer (BRMIX).", "definitions": "A positive shift is to a higher binding energy. It's that between two peaks of one sample, with one Fermi level, in the limit of few defects. A defect that moves the Fermi level also moves all the peaks together, which isn't counted. A charged defect's own potential is counted, with no screening by free carriers or by a nearby defect of the other sign. The initial-state part is from the Kohn–Sham core level in the ground state, and the screening part is the rest, which is negative where the electrons screen the hole better than at the reference. The final state is the one that an SCF with a closed shell reached, and there are no satellites, widths or intensities. Few atoms lie beside a dilute defect, so a shift doesn't show that its peak could be seen. A small v is a vacancy.", "lab_check": "This method missed its lab check, whose mark was a mean miss of 25%. On 36 shifts of a host's atom with one or two known bonds changed, r²SCAN's mean miss was 0.63 eV, or 56% of the measured shifts' mean size (59% in HSE06 and 52% in PBEsol). Of the 34 that were measured at 0.3 eV or more, it gave 33 the right sign and 1 almost no shift, but it gave the smaller shift of Si–H in silicon the wrong sign. All are lines of O, C, Si, Ge or As, so no metal's line was checked, and none was measured at a lone defect in a bulk crystal. They are of the same bond at a surface, at an interface or in a film, where its strain, screening and charge differ. Our shift was too large in 13 of the 14 where our defect was charged (mostly O–H), and too small in 15 of the 22 where it was neutral. On 6 shifts between two forms of a guest, mostly in heavily doped or implanted samples, r²SCAN's mean miss was 2.55 eV (89%), with every sign right. Most of that miss is from two shifts in SiO₂ between forms of opposite charge, which it made about 2.5 times too large.", "known_error": "In our tests in r²SCAN, a cell about twice as large moved 35 shifts at 16 charged defects by a mean 0.02 eV (1.5% of their mean size) and at most 0.08, and 12 shifts at 6 neutral ones by a mean 0.04 eV (6%) and at most 0.15, at a deep defect in silicon. A cutoff of 600 eV with harder PAW files for the light elements moved 20 shifts by a mean 0.01 eV (0.7%). Like atoms' core levels in the perfect cells differ by up to 0.04 eV, and mostly by under 0.01, so a shift of under 0.1 eV means little. Searching 47 defects again, with three times the random moves, found a state that was over 0.1 eV lower at 5 of their 154 stable charges (3%), all in oxides.", "notes": ["In the search for starts, the same atoms had a lower state as another defect, so this one is metastable.", "With one k-point, atoms that should be alike beside a deep defect in silicon can differ in their places and shifts, and the most shifted of them is the one given. This host has shown the same error.", "This PAW file for As freezes the shallow 3d shell that holds the hole, which can put its shifts off, above all beside O or F. ", "In our tests on a few gas molecules, the frozen core of this PAW file for P made P 2p shifts about 8% larger than all-electron ΔSCF's in PySCF."], "lines": [{"line": "As 3d", "atom": "As1", "which": "the defect's own As", "neighbours_in_r²SCAN": "4 P at 2.35 Å", "Bader_charge_in_r²SCAN_e": 0.25, "against": "the line of As_Ga(0) in the same crystal", "note": "With the hole the lowest empty level lies only 0.14 eV in r²SCAN and 0.02 eV in PBEsol above the highest filled one, at this k-point, and the far atoms feel only part of the charge that they do of a hole in the perfect crystal (69% in r²SCAN and 58% in PBEsol). So some charge may have fallen towards that hole, or another final state may lie close by, and this shift is less sure.", "shift_eV": {"r²SCAN": 2.01, "HSE06": 2.01, "PBEsol": 1.83}, "agreement_between_methods": "The three methods agree on the sign. They span 0.18 eV, or 9% of their mean size.", "parts_in_r²SCAN_eV": {"initial_state": 2.13, "screening": -0.12}, "alignment_and_images_included_in_r²SCAN_eV": 0.41, "reference_sites_in_r²SCAN": [{"neighbours": "4 P at 2.47 to 2.51 Å", "Bader_charge_e": 0.38}]}, {"line": "P 2p", "atom": "P2", "which": "the P whose bonds the defect changes most, or one of several such, which is on or near a site of its own, 2.4 Å from the nearest part of the defect", "neighbours_in_r²SCAN": "1 As at 2.35 Å and 3 Ga at 2.42 Å", "Bader_charge_in_r²SCAN_e": -0.56, "against": "the line of P in the perfect crystal", "note": "With the hole the lowest empty level lies only 0.16 eV in PBEsol above the highest filled one, at this k-point, and the far atoms feel only part of the charge that they do of a hole in the perfect crystal (67% in PBEsol). So some charge may have fallen towards that hole, or another final state may lie close by, and this shift is less sure.", "shift_eV": {"r²SCAN": 1.35, "HSE06": 1.43, "PBEsol": 1.23}, "agreement_between_methods": "The three methods agree on the sign. They span 0.20 eV, or 15% of their mean size.", "parts_in_r²SCAN_eV": {"initial_state": 1.5, "screening": -0.15}, "alignment_and_images_included_in_r²SCAN_eV": 0.42, "reference_sites_in_r²SCAN": [{"neighbours": "4 Ga at 2.36 Å", "Bader_charge_e": -0.8}]}, {"line": "Ga 2p", "atom": "Ga11", "which": "of the Ga at and around the defect, the one with the largest initial-state shift, which is on or near a site of its own, 3.9 Å from the nearest part of the defect", "neighbours_in_r²SCAN": "4 P at 2.34 to 2.42 Å", "Bader_charge_in_r²SCAN_e": 0.8, "against": "the line of Ga in the perfect crystal", "shift_eV": {"r²SCAN": 0.64, "HSE06": 0.66, "PBEsol": 0.61}, "agreement_between_methods": "The three methods agree on the sign. They span 0.05 eV, or 8% of their mean size.", "parts_in_r²SCAN_eV": {"initial_state": 0.65, "screening": -0.01}, "alignment_and_images_included_in_r²SCAN_eV": 0.41, "reference_sites_in_r²SCAN": [{"neighbours": "4 P at 2.36 Å", "Bader_charge_e": 0.8}]}], "structure_in_r²SCAN": {"shape": "One As lies on a 4-fold site of Ga, with 4 P at 2.35 Å.", "largest_force_eV_per_Å": 0.01, "triplet_above_the_closed_shell_at_this_structure_and_k_point_eV": 1.1, "nearest_and_most_shifted_atoms": {"columns": "atom, x, y and z (Å from the defect's middle), Bader charge (e), and initial-state shift (eV; As 3d, Ga 2p and P 2p) from its own site in the perfect crystal, or for one of the defect's own atoms from its reference. The initial-state shifts of Ga are rough here, with the d shell frozen, which has moved them by up to 0.6 eV, or more than their size", "rows": ["As1 0.000 0.000 0.000 +0.25 +2.13", "P2 -1.353 -1.360 1.361 -0.56 +1.50", "P3 1.361 1.353 1.360 -0.56 +1.50", "P4 1.361 -1.360 -1.353 -0.56 +1.50", "P5 -1.359 1.360 -1.359 -0.56 +1.50", "Ga6 -0.052 -2.750 -2.747 +0.80 +0.67", "Ga7 -2.747 -2.751 -0.052 +0.80 +0.67", "Ga8 -0.053 2.747 2.750 +0.80 +0.67", "Ga9 -2.749 -0.055 -2.749 +0.80 +0.67", "Ga10 2.751 2.747 -0.053 +0.80 +0.67", "Ga11 2.751 0.053 -2.747 +0.80 +0.67", "Ga12 -2.748 0.053 2.751 +0.80 +0.67", "Ga13 0.055 2.750 -2.749 +0.80 +0.67", "Ga14 -2.749 2.750 0.055 +0.80 +0.67", "Ga15 2.752 -0.058 2.752 +0.80 +0.67", "Ga16 2.752 -2.752 0.058 +0.80 +0.67"]}, "references": {"As_Ga(0)": "One As lies on a 4-fold site of Ga, with 4 P at 2.47 to 2.51 Å."}, "primitive_cell_Å": ["2.7260 -2.7260 0.0000", "-2.7260 0.0000 -2.7260", "2.7260 2.7260 0.0000"], "supercell_matrix": [[-3, -6, -3], [-3, 0, 3], [-3, 0, -3]], "nearest_image_Å": 16.4}, "run_times": ["r²SCAN relaxation in VASP, with core levels and a triplet's single point, 2 runs (216 atoms): 1,200 to 1,645 s each on 16 vCPUs (AMD EPYC, Intel Xeon).", "r²SCAN relaxation of the perfect cell in VASP, with core levels (216 atoms): 505 s on 16 vCPUs (AMD EPYC).", "r²SCAN single point in VASP, and its Bader charges in critic2, 3 runs (216 atoms): 823 to 926 s each on 16 vCPUs (AMD EPYC).", "r²SCAN single points without a core hole and with each, in VASP, from a semilocal warm-up, 5 runs (216 atoms): 768 to 1,046 s each on 16 vCPUs (AMD EPYC, Intel Xeon).", "HSE06 single point without a core hole, in VASP, from a semilocal warm-up, 5 runs (216 atoms): 1,254 to 2,405 s each on 16 vCPUs (AMD EPYC).", "HSE06 single point with a core hole, in VASP, from a semilocal warm-up, 6 runs (216 atoms): 1,712 to 2,580 s each on 16 vCPUs (AMD EPYC, Intel Xeon).", "PBEsol single points without a core hole and with each, in VASP, from a semilocal warm-up, 5 runs (216 atoms): 366 to 692 s each on 16 vCPUs (AMD EPYC, Intel Xeon).", "PBEsol single point without a core hole, in VASP, from a semilocal warm-up (216 atoms): 176 s on 16 vCPUs (Intel Xeon)."]}